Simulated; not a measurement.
{"formula": "Y2FePt3Si4", "space_group": "P-4m2", "property": "magnetic ground state among collinear orders", "method": {"name": "r²SCAN", "program": "dft", "known_error": "On metals of V to Ni other than oxides and halides in our tests, it told rightly whether a magnet has a net moment or is an antiferromagnet in 82 of 96, made strong magnets' net moments 14% too large on average, and gave moments to 13 of 22 that have no magnetic order. Its competing phases and elements may have used any of our builds. Put on one zero, their energies agreed within 0.13 meV per atom in nine of ten, but about one magnetic run in fifty ended in another state."}, "notes": ["The moments are spins alone, and a site's is that within a sphere whose radius is about 0.4 of its atom's shortest bond.", "A label such as Si3 counts that element's sites, in the structure's order.", "The values with spin–orbit coupling rest on a further run, with no atom moved and the spins started along c. All the others leave it out.", "Plain r²SCAN's moments in the antiferromagnetic metals that we tested were about right where the measured ones are large, but 1 to 2 μB too high where those are about 2 μB or less. Plain r²SCAN also gives moments, small or large, to many metals that have no magnetic order."], "caution": "Some of these results are doubtful; see the notes after them.", "structure": {"cell": {"a": 4.098, "c": 9.982}, "sites": [["Y", "2g", 0, 0.5, 0.2487], ["Fe", "1a", 0, 0, 0], ["Pt", "1b", 0.5, 0.5, 0], ["Pt", "2g", 0, 0.5, 0.6281], ["Si", "1c", 0.5, 0.5, 0.5], ["Si", "1d", 0, 0, 0.5], ["Si", "2g", 0, 0.5, 0.8704]], "relaxed_in": "r²SCAN", "starting_structure": "a calculated one from the Alexandria database"}, "values": {"magnetic_order": "antiferromagnetic", "kind_of_order_is_decided_in_this_method": true, "net_moment_μB_per_formula_unit": 0.0, "site_moments_μB": {"Fe": [2.19, -2.19], "Si3": [0.04, -0.04, 0.0]}, "with_spin_orbit": {"sizes_of_spin_moments_μB": {"Fe": 2.21}}, "without_it_on_the_same_k_points": {"sizes_of_spin_moments_μB": {"Fe": 2.21}}, "list_of_orders": [{"order": "the ground state's order (spins opposed in half of the Fe–Fe pairs at 4.12 Å and all at 9.91 Å)", "energy_meV_per_magnetic_atom": -60}, {"order": "spins opposed in half of the Fe–Fe pairs at 4.12 Å and half at 9.91 Å", "energy_meV_per_magnetic_atom": -49}, {"order": "spins opposed in half of the Fe–Fe pairs at 4.12 Å and none at 9.91 Å", "energy_meV_per_magnetic_atom": -40}, {"order": "spins opposed in all of the Fe–Fe pairs at 4.12 Å and none at 9.91 Å", "energy_meV_per_magnetic_atom": -39}, {"order": "parallel spins", "energy_meV_per_magnetic_atom": 0}]}, "ground_state": {"method": "r²SCAN", "program": "dft", "energy_above_hull_meV_per_atom": 0}, "notes_on_the_results": {"notes": ["By their coarse meshes of k-points, the list's energies can be several meV off.", "Spins are opposed in half of the Fe–Fe pairs at 4.10 Å and in all at 5.80 Å. The spins form alternating (101) layers, 3.8 Å apart.", "This is the lowest state found from 12 collinear starts. The list's distances and energies, per Fe, are from rougher runs with fewer k-points, on the structure relaxed from parallel spins. With the two compared states relaxed and with the full k-points, this state lies 54 meV per Fe below parallel spins. The list leaves out further states, from −23 up."]}}